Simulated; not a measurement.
{"formula": "RhPt6Zn", "space_group": "P4/mmm", "property": "magnetic ground state among collinear orders", "method": {"name": "r²SCAN", "program": "dft", "known_error": "On metals with no moment on V to Ni or in an f shell in our tests, it told rightly whether a magnet has a net moment or is an antiferromagnet in 4 of 7, gave moments to 7 of 18 that have no magnetic order, and made weak magnets' moments several times too large. Its competing phases and elements may have used any of our builds. Put on one zero, their energies agreed within 0.13 meV per atom in nine of ten, but about one magnetic run in fifty ended in another state."}, "notes": ["The moments are spins alone, and a site's is that within a sphere whose radius is about 0.4 of its atom's shortest bond.", "A label such as Pt1 counts that element's sites, in the structure's order.", "The values with spin–orbit coupling rest on a further run, with no atom moved and the spins started along c. All the others leave it out.", "The magnetic orders were compared without spin–orbit coupling, which is strong on Rh, and can change which is lowest.", "r²SCAN can give a metal moments that are too large, or that the real one lacks, and can choose the wrong order."], "caution": "Some of these results are doubtful; see the notes after them.", "values": {"magnetic_order": "ferromagnetic", "kind_of_order_is_decided_in_this_method": true, "net_moment_μB_per_formula_unit": 2.19, "magnetisation_T": 0.21, "site_moments_μB": {"Rh": 0.94, "Pt1": 0.22, "Pt2": 0.23}, "spin_polarisation_at_fermi_level_percent": -18, "with_spin_orbit": {"sizes_of_spin_moments_μB": {"Rh": 0.82, "Pt": 0.21}, "net_spin_moment_μB_per_formula_unit": 2.0}, "without_it_on_the_same_k_points": {"sizes_of_spin_moments_μB": {"Rh": 0.97, "Pt": 0.26}, "net_spin_moment_μB_per_formula_unit": 2.42}, "list_of_orders": [{"order": "parallel spins", "energy_meV_per_magnetic_atom": 0}, {"order": "spins opposed in half of the Rh–Rh pairs at 3.90 Å and none at 5.53 Å", "energy_meV_per_magnetic_atom": 30}, {"order": "spins opposed in all of the Rh–Rh pairs at 3.90 Å and none at 5.53 Å", "energy_meV_per_magnetic_atom": 31}, {"order": "spins opposed in none of the Rh–Rh pairs at 3.90 Å and half at 5.53 Å", "energy_meV_per_magnetic_atom": 48}]}, "structure": {"cell": {"a": 5.525, "c": 3.904}, "sites": [["Rh", "1a", 0, 0, 0], ["Pt", "2f", 0, 0.5, 0], ["Pt", "4k", 0.2505, 0.2505, 0.5], ["Zn", "1c", 0.5, 0.5, 0]], "relaxed_in": "r²SCAN", "starting_structure": "a calculated one from the Alexandria database"}, "ground_state": {"method": "r²SCAN", "program": "dft", "energy_above_hull_meV_per_atom": 21}, "notes_on_the_results": {"notes": ["By their coarse meshes of k-points, the list's energies can be several meV off.", "The polarisation is averaged over about 0.1 eV, and is negative since it favours the minority spin.", "This is the lowest state found from eight collinear starts. The list's distances and energies, per Rh, are from rougher runs with fewer k-points, on the structure relaxed from parallel spins. With the two compared states relaxed and with the full k-points, the best other state (spins opposed in all of the pairs at 3.90 Å and none at 5.53 Å) lies 24 meV per Rh higher. The list leaves out further states, from +52 up."]}}